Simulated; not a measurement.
{"material": "amorphous P₂O₅ on monolayer WSe₂", "family": "amorphous insulators on monolayer channels", "design": {"channel": "WSe2", "host": "P", "guest": null, "share": 0.3, "nitrogen": 0}, "what": "one periodic stack of amorphous P₂O₅ and monolayer WSe₂, with two interfaces", "formula": "W12H8O99P38Se24", "method": "A stack is periodic, with one perfect trigonal prismatic sheet of 12 formula units between the two faces of a film of the insulator. The film was melted and quenched alone by the learned potential PET-MAD, with every mass set to 25 u, and four hydrogens on each face, which extra anions balance (two H₂O in an oxide). Restraints kept it within 21 Å, the anions apart, and each hydrogen on an anion near its face. That potential, with D3's dispersion, laid the sheet on the film and set the stack's height. Then r²SCAN+rVV10 relaxed its atoms for up to about eight steps at Γ, and r²SCAN at one other k-point lined up the sheet and the film's middle by the potentials at their atoms. The insulator's edges are medians over 6 cells of the glass alone, which PET-MAD quenched and r²SCAN relaxed. They are from PBE0 with 1/ε∞ of exact exchange, in one snapshot of PET-MAD's zero-point and 300 K vibrations. The sheet is cut from the 2H crystal, as r²SCAN+rVV10 relaxes that. Its edges are the free sheet's in HSE06, each moved as spin–orbit coupling moves r²SCAN's. The code is our DFT code, but for the crystal, the spin–orbit shifts and the glass's ε∞, which are VASP's.", "check_against_measurements": {"summary": "This method failed its check, against 20 barriers for holes by photoemission on MoS₂ and WS₂ of one or more layers. A change of insulator was 1.31 eV off (root mean square), where 0.5 was allowed and predicting no change gives 1.28. The values were 1.0 eV off, and the worst, one each of TiO₂ and ZnO, 2.5 eV. Three changes of channel on silica were 0.95 eV off, against 0.57. Six conduction edges by internal photoemission were from 0.4 eV too low to 1.4 eV too high. These figures are from before hydrogen was tethered to the anions in the melt. The channel's gap, which the barrier for electrons subtracts, is unchecked, as are the density, the permittivity and the bonds.", "properties": {}}, "caveats": ["The barriers rest on the dipoles of the film's faces, which the potential and the assumed amount of hydrogen set, and the standard errors leave that out. The potential feels no long-range field, and nothing keeps a film unpolarised. So a stack's barriers are for the film's middle, between faces whose own can differ by 2 eV. An insulator that is grown on a sheet may meet it quite differently, and its screening of the sheet's gap isn't included.", "A stack has a gap if r²SCAN gives it over 0.3 eV at its one k-point. The others are averaged in, and the mean is unsound if they are the majority.", "By our own rule, a cell is partly crystallised if its cations' strongest Bragg peak is over half a perfect crystal's. Glassy ones have 0.15 to 0.4 of it, and some lie between.", "The hybrid's gaps of these glasses can miss those of real films by about 2 eV either way. Silica's is 9.9 eV against a measured 8.9 (Afanas'ev and Stesmans, 2000).", "The quick quench leaves defects in some films, such as molecules of water, or silicon with under four anions."], "this_stack": {"electron_barrier_ev": 1.088, "hole_barrier_ev": 6.058, "r2scan_gap_at_one_k_point_ev": 2.306}, "mean_of_all_stacks": {"electron_barrier_ev": 1.637, "hole_barrier_ev": 5.508, "percent_with_a_gap": 87.5}, "partly_crystallised": false, "strongest_bragg_peak_of_the_cations": 0.28, "closest_pair_across_without_hydrogen": {"atoms": "Se–O", "angstrom": 2.84}, "hydrogens_on_no_anion": 0, "quench_ps": 15.0, "structure_from_learned_potential": {"lattice_angstrom": [[11.424, 0.0, 0.0], [-5.712, 9.894, 0.0], [0.0, 0.0, 26.62]], "sites_fractional": [["W", 0.1587, 0.6599, 0.0574], ["Se", 0.8251, 0.3276, 0.9952], ["Se", 0.8253, 0.3267, 0.1204], ["W", 0.3256, 0.9932, 0.0572], ["Se", 0.9919, 0.6594, 0.9948], ["Se", 0.993, 0.6614, 0.1198], ["W", 0.159, 0.1608, 0.057], ["Se", 0.8248, 0.8268, 0.9948], ["Se", 0.8264, 0.8285, 0.1194], ["W", 0.3256, 0.4933, 0.0577], ["Se", 0.9922, 0.1609, 0.9946], ["Se", 0.9925, 0.1602, 0.1198], ["W", 0.4923, 0.8265, 0.0576], ["Se", 0.1594, 0.4933, 0.9951], ["Se", 0.1585, 0.4935, 0.1201], ["W", 0.4925, 0.3277, 0.0581], ["Se", 0.1591, 0.9936, 0.9946], ["Se", 0.1587, 0.9937, 0.1186], ["W", 0.6585, 0.661, 0.0582], ["Se", 0.3269, 0.3278, 0.995], ["Se", 0.3245, 0.3259, 0.1201], ["W", 0.8253, 0.9943, 0.0572], ["Se", 0.4926, 0.6601, 0.995], ["Se", 0.4914, 0.6597, 0.1203], ["W", 0.6591, 0.1605, 0.0577], ["Se", 0.3258, 0.8264, 0.9949], ["Se", 0.3253, 0.8268, 0.1199], ["W", 0.826, 0.4941, 0.0582], ["Se", 0.4923, 0.1606, 0.9957], ["Se", 0.4917, 0.1598, 0.1202], ["W", 0.9921, 0.8266, 0.0569], ["Se", 0.6599, 0.4961, 0.9967], ["Se", 0.6587, 0.4941, 0.1208], ["W", 0.9916, 0.3268, 0.0576], ["Se", 0.6584, 0.9938, 0.9949], ["Se", 0.659, 0.9938, 0.1198], ["O", 0.8947, 0.3558, 0.3955], ["O", 0.6422, 0.6091, 0.7619], ["P", 0.9556, 0.3384, 0.6148], ["O", 0.4301, 0.9947, 0.862], ["P", 0.9444, 0.4426, 0.8333], ["O", 0.5537, 0.3123, 0.2927], ["O", 0.099, 0.4227, 0.6214], ["O", 0.8632, 0.3207, 0.6633], ["O", 0.4763, 0.3443, 0.5783], ["O", 0.8657, 0.1639, 0.3391], ["O", 0.6889, 0.2813, 0.7263], ["P", 0.4752, 0.4994, 0.3831], ["O", 0.5609, 0.8193, 0.2241], ["O", 0.4166, 0.4086, 0.7889], ["P", 0.791, 0.093, 0.4866], ["O", 0.0772, 0.1394, 0.5633], ["O", 0.8044, 0.2415, 0.2614], ["P", 0.3364, 0.6202, 0.4342], ["O", 0.3471, 0.5331, 0.4799], ["P", 0.312, 0.2331, 0.4431], ["O", 0.0998, 0.716, 0.7242], ["O", 0.1045, 0.368, 0.5094], ["O", 0.0128, 0.0703, 0.7596], ["O", 0.9025, 0.3159, 0.8074], ["O", 0.698, 0.4102, 0.6464], ["O", 0.8281, 0.0318, 0.5326], ["O", 0.2425, 0.7511, 0.6421], ["O", 0.6502, 0.8219, 0.8592], ["O", 0.8037, 0.6182, 0.2386], ["O", 0.496, 0.1037, 0.7755], ["P", 0.441, 0.7153, 0.7274], ["O", 0.051, 0.8812, 0.3868], ["O", 0.8394, 0.8937, 0.6993], ["O", 0.2089, 0.9262, 0.455], ["P", 0.9791, 0.3182, 0.3666], ["O", 0.4697, 0.4694, 0.325], ["O", 0.632, 0.01, 0.8134], ["P", 0.7457, 0.1361, 0.3071], ["O", 0.4521, 0.7757, 0.3127], ["O", 0.3164, 0.4327, 0.5633], ["O", 0.7584, 0.7196, 0.6324], ["O", 0.2475, 0.4741, 0.8225], ["O", 0.3335, 0.3481, 0.6519], ["O", 0.2993, 0.0101, 0.3048], ["P", 0.6665, 0.3571, 0.8592], ["P", 0.6563, 0.6613, 0.5865], ["O", 0.5274, 0.7554, 0.684], ["O", 0.8908, 0.3906, 0.5745], ["O", 0.2281, 0.1212, 0.7194], ["O", 0.7874, 0.829, 0.2453], ["O", 0.3787, 0.3422, 0.4033], ["P", 0.8775, 0.772, 0.2489], ["O", 0.3598, 0.5558, 0.7365], ["O", 0.5737, 0.5659, 0.8557], ["P", 0.5575, 0.138, 0.7195], ["O", 0.9377, 0.4884, 0.2328], ["O", 0.5763, 0.0332, 0.6971], ["O", 0.3027, 0.159, 0.8868], ["P", 0.3003, 0.0737, 0.6792], ["O", 0.4354, 0.9694, 0.4371], ["O", 0.4506, 0.4069, 0.2329], ["O", 0.1801, 0.1152, 0.4206], ["P", 0.5443, 0.9187, 0.4334], ["O", 0.8721, 0.4686, 0.4868], ["O", 0.0096, 0.4058, 0.3101], ["O", 0.8749, 0.1224, 0.4428], ["O", 0.7712, 0.9366, 0.7774], ["O", 0.6249, 0.4054, 0.81], ["O", 0.673, 0.9956, 0.2863], ["P", 0.8853, 0.8607, 0.6471], ["O", 0.1921, 0.0693, 0.2306], ["O", 0.5898, 0.3497, 0.9037], ["O", 0.2734, 0.0706, 0.6265], ["P", 0.2979, 0.4401, 0.7777], ["P", 0.2445, 0.403, 0.5112], ["O", 0.5139, 0.7712, 0.7811], ["P", 0.7773, 0.3844, 0.6821], ["O", 0.0045, 0.8342, 0.2151], ["P", 0.5401, 0.0716, 0.8272], ["P", 0.403, 0.413, 0.6061], ["O", 0.634, 0.9791, 0.4819], ["O", 0.3077, 0.2358, 0.302], ["O", 0.3983, 0.1662, 0.4556], ["O", 0.089, 0.4869, 0.7277], ["O", 0.4483, 0.9457, 0.2491], ["O", 0.0565, 0.4928, 0.8739], ["O", 0.1027, 0.3155, 0.3769], ["O", 0.8924, 0.1835, 0.6026], ["P", 0.2392, 0.7889, 0.6934], ["P", 0.8119, 0.361, 0.523], ["O", 0.6069, 0.5829, 0.4045], ["P", 0.6423, 0.877, 0.8105], ["O", 0.9892, 0.5701, 0.7967], ["O", 0.8778, 0.5128, 0.7138], ["O", 0.6136, 0.9587, 0.3859], ["P", 0.9717, 0.9103, 0.3423], ["O", 0.5452, 0.426, 0.4888], ["O", 0.6203, 0.3464, 0.3854], ["P", 0.4439, 0.3586, 0.2836], ["O", 0.5196, 0.5635, 0.6152], ["O", 0.0574, 0.1716, 0.6728], ["P", 0.0921, 0.9559, 0.4387], ["O", 0.2136, 0.6249, 0.428], ["O", 0.697, 0.5574, 0.5629], ["O", 0.1922, 0.3073, 0.7506], ["O", 0.8608, 0.9259, 0.3595], ["P", 0.8914, 0.9178, 0.7553], ["O", 0.773, 0.2107, 0.5104], ["O", 0.4554, 0.1753, 0.6948], ["P", 0.3585, 0.0131, 0.4751], ["O", 0.7951, 0.4211, 0.3116], ["P", 0.8979, 0.4, 0.2767], ["P", 0.5953, 0.4162, 0.5377], ["O", 0.3334, 0.7641, 0.7326], ["O", 0.866, 0.9583, 0.6112], ["O", 0.3743, 0.5561, 0.3881], ["O", 0.3855, 0.0123, 0.5278], ["P", 0.2269, 0.0773, 0.2849], ["O", 0.4674, 0.7624, 0.4466], ["O", 0.273, 0.285, 0.4896], ["O", 0.653, 0.2165, 0.8448], ["P", 0.5729, 0.5132, 0.8021], ["P", 0.5159, 0.8678, 0.271], ["O", 0.9191, 0.8218, 0.78], ["O", 0.6648, 0.3286, 0.5428], ["O", 0.6502, 0.7552, 0.5519], ["O", 0.8246, 0.4484, 0.8644], ["O", 0.6425, 0.1739, 0.331], ["P", 0.6533, 0.3193, 0.3361], ["O", 0.2788, 0.9397, 0.707], ["O", 0.9915, 0.9299, 0.4763], ["P", 0.0214, 0.5621, 0.739], ["O", 0.9392, 0.7887, 0.3056], ["P", 0.121, 0.1711, 0.7194], ["P", 0.9371, 0.087, 0.5762], ["O", 0.091, 0.0392, 0.3163], ["O", 0.0118, 0.861, 0.65], ["H", 0.3873, 0.9619, 0.2722], ["H", 0.6427, 0.8104, 0.2311], ["H", 0.8616, 0.5765, 0.234], ["H", 0.0801, 0.9342, 0.2206], ["H", 0.1348, 0.487, 0.8603], ["H", 0.3897, 0.2348, 0.8955], ["H", 0.6065, 0.6656, 0.8582], ["H", 0.3217, 0.0867, 0.8811]]}, "structure_after_r2scan": {"lattice_angstrom": [[11.424, 0.0, 0.0], [-5.712, 9.894, 0.0], [0.0, 0.0, 26.62]], "sites_fractional": [["W", 0.1894, 0.6577, 0.055], ["Se", 0.8555, 0.3244, 0.9928], ["Se", 0.856, 0.3236, 0.118], ["W", 0.356, 0.9903, 0.0549], ["Se", 0.0223, 0.6567, 0.9922], ["Se", 0.0235, 0.659, 0.1179], ["W", 0.1888, 0.1574, 0.0545], ["Se", 0.8549, 0.8237, 0.9921], ["Se", 0.8562, 0.8253, 0.117], ["W", 0.3557, 0.4905, 0.0551], ["Se", 0.0225, 0.1581, 0.9917], ["Se", 0.0228, 0.1571, 0.1177], ["W", 0.5223, 0.8238, 0.0551], ["Se", 0.1893, 0.4909, 0.9923], ["Se", 0.1891, 0.4907, 0.1178], ["W", 0.5226, 0.3243, 0.0552], ["Se", 0.1895, 0.9905, 0.9918], ["Se", 0.1891, 0.9907, 0.1168], ["W", 0.6889, 0.6582, 0.0556], ["Se", 0.3562, 0.3244, 0.9923], ["Se", 0.3547, 0.323, 0.1175], ["W", 0.8561, 0.9916, 0.0545], ["Se", 0.5226, 0.6572, 0.9924], ["Se", 0.5216, 0.6569, 0.1181], ["W", 0.6888, 0.1573, 0.0552], ["Se", 0.3561, 0.8238, 0.9921], ["Se", 0.356, 0.8241, 0.118], ["W", 0.8568, 0.4915, 0.0558], ["Se", 0.5225, 0.1574, 0.9926], ["Se", 0.5219, 0.1571, 0.118], ["W", 0.0223, 0.8239, 0.0546], ["Se", 0.6914, 0.4934, 0.994], ["Se", 0.6888, 0.4908, 0.1184], ["W", 0.0226, 0.3239, 0.055], ["Se", 0.6885, 0.991, 0.9921], ["Se", 0.6897, 0.991, 0.1175], ["O", 0.8849, 0.3579, 0.4009], ["O", 0.627, 0.5855, 0.7549], ["P", 0.9497, 0.3364, 0.6182], ["O", 0.3852, 0.9548, 0.854], ["P", 0.9045, 0.4137, 0.8349], ["O", 0.554, 0.321, 0.2905], ["O", 0.0925, 0.4174, 0.6272], ["O", 0.8525, 0.3164, 0.6653], ["O", 0.4734, 0.3435, 0.5777], ["O", 0.8684, 0.177, 0.342], ["O", 0.6726, 0.276, 0.7256], ["P", 0.4775, 0.5076, 0.3836], ["O", 0.5705, 0.8261, 0.2253], ["O", 0.3985, 0.3997, 0.7855], ["P", 0.7893, 0.0979, 0.4868], ["O", 0.0717, 0.1441, 0.5627], ["O", 0.8179, 0.2594, 0.2633], ["P", 0.3399, 0.6308, 0.4329], ["O", 0.3505, 0.5443, 0.4794], ["P", 0.3088, 0.2409, 0.4432], ["O", 0.0819, 0.7109, 0.733], ["O", 0.1091, 0.3824, 0.5121], ["O", 0.0009, 0.0697, 0.7592], ["O", 0.8559, 0.2942, 0.8033], ["O", 0.6919, 0.4094, 0.6459], ["O", 0.8206, 0.0331, 0.5334], ["O", 0.2002, 0.7356, 0.6461], ["O", 0.6381, 0.8166, 0.8556], ["O", 0.8087, 0.6325, 0.2382], ["O", 0.4784, 0.1011, 0.7751], ["P", 0.4245, 0.7107, 0.7254], ["O", 0.0494, 0.8899, 0.3882], ["O", 0.8224, 0.8978, 0.6986], ["O", 0.2039, 0.9348, 0.4578], ["P", 0.9756, 0.3293, 0.3715], ["O", 0.477, 0.4792, 0.3264], ["O", 0.6094, 0.005, 0.8145], ["P", 0.7534, 0.1492, 0.3069], ["O", 0.4785, 0.7841, 0.3165], ["O", 0.3256, 0.4454, 0.5626], ["O", 0.7556, 0.7198, 0.6336], ["O", 0.2287, 0.4639, 0.8209], ["O", 0.3215, 0.339, 0.6494], ["O", 0.3046, 0.0288, 0.3234], ["P", 0.6299, 0.3414, 0.8625], ["P", 0.65, 0.659, 0.5891], ["O", 0.5035, 0.7474, 0.68], ["O", 0.8915, 0.3938, 0.5773], ["O", 0.2177, 0.1191, 0.7197], ["O", 0.8047, 0.8506, 0.2447], ["O", 0.3757, 0.3495, 0.4036], ["P", 0.8883, 0.7863, 0.248], ["O", 0.3449, 0.5525, 0.7359], ["O", 0.5595, 0.563, 0.8492], ["P", 0.5428, 0.1309, 0.7206], ["O", 0.9493, 0.5094, 0.2383], ["O", 0.5645, 0.0259, 0.6999], ["O", 0.3137, 0.1647, 0.8572], ["P", 0.285, 0.0656, 0.6796], ["O", 0.4273, 0.9725, 0.4379], ["O", 0.4469, 0.4196, 0.2339], ["O", 0.1741, 0.1232, 0.4229], ["P", 0.5424, 0.931, 0.4327], ["O", 0.8776, 0.4811, 0.4911], ["O", 0.0104, 0.4225, 0.3173], ["O", 0.8742, 0.1228, 0.4437], ["O", 0.7575, 0.9477, 0.7757], ["O", 0.6017, 0.3894, 0.8096], ["O", 0.6862, 0.0103, 0.2852], ["P", 0.8774, 0.863, 0.6493], ["O", 0.2177, 0.0647, 0.2382], ["O", 0.559, 0.3552, 0.9046], ["O", 0.2556, 0.0597, 0.6269], ["P", 0.2827, 0.4342, 0.7763], ["P", 0.2485, 0.4156, 0.5112], ["O", 0.5047, 0.7707, 0.777], ["P", 0.7655, 0.3804, 0.6833], ["O", 0.0186, 0.8415, 0.2171], ["P", 0.5047, 0.0536, 0.8278], ["P", 0.3996, 0.4109, 0.606], ["O", 0.6305, 0.9913, 0.4821], ["O", 0.3097, 0.248, 0.3046], ["O", 0.3938, 0.1728, 0.4561], ["O", 0.0734, 0.4831, 0.7322], ["O", 0.4512, 0.9432, 0.254], ["O", 0.0158, 0.4484, 0.8743], ["O", 0.1, 0.3294, 0.3839], ["O", 0.8851, 0.1823, 0.6037], ["P", 0.2133, 0.7794, 0.6975], ["P", 0.8161, 0.3686, 0.5251], ["O", 0.6053, 0.5888, 0.4081], ["P", 0.6271, 0.878, 0.8092], ["O", 0.9602, 0.5516, 0.8015], ["O", 0.8633, 0.5068, 0.716], ["O", 0.6148, 0.9792, 0.3861], ["P", 0.9713, 0.9196, 0.3427], ["O", 0.5465, 0.4269, 0.4888], ["O", 0.6084, 0.3435, 0.3839], ["P", 0.4436, 0.368, 0.2835], ["O", 0.519, 0.5565, 0.6197], ["O", 0.0441, 0.1594, 0.671], ["P", 0.0864, 0.9628, 0.4401], ["O", 0.2173, 0.6363, 0.4276], ["O", 0.6936, 0.5594, 0.5637], ["O", 0.1778, 0.3058, 0.7461], ["O", 0.8595, 0.9337, 0.3602], ["P", 0.8728, 0.9207, 0.7553], ["O", 0.7813, 0.2211, 0.5109], ["O", 0.4414, 0.1649, 0.6929], ["P", 0.3546, 0.0208, 0.476], ["O", 0.793, 0.4297, 0.3142], ["P", 0.9036, 0.4167, 0.2806], ["P", 0.5949, 0.4178, 0.5381], ["O", 0.316, 0.7579, 0.7325], ["O", 0.8635, 0.9559, 0.6095], ["O", 0.3764, 0.565, 0.3875], ["O", 0.3869, 0.0224, 0.5284], ["P", 0.236, 0.0853, 0.2931], ["O", 0.4713, 0.774, 0.4446], ["O", 0.2739, 0.2962, 0.4901], ["O", 0.6042, 0.1932, 0.8526], ["P", 0.5572, 0.5006, 0.7979], ["P", 0.5296, 0.8728, 0.273], ["O", 0.8929, 0.8195, 0.7798], ["O", 0.6668, 0.3325, 0.5439], ["O", 0.636, 0.7505, 0.5557], ["O", 0.7904, 0.4222, 0.8671], ["O", 0.6433, 0.1814, 0.3281], ["P", 0.6484, 0.3233, 0.3347], ["O", 0.2598, 0.9326, 0.7092], ["O", 0.9847, 0.9345, 0.4774], ["P", 0.0022, 0.5541, 0.7451], ["O", 0.9437, 0.7998, 0.3066], ["P", 0.1088, 0.1664, 0.7184], ["P", 0.9316, 0.0882, 0.5762], ["O", 0.0911, 0.0506, 0.318], ["O", 0.0026, 0.863, 0.6572], ["H", 0.3871, 0.9489, 0.2774], ["H", 0.6571, 0.8241, 0.2296], ["H", 0.866, 0.5904, 0.2329], ["H", 0.1007, 0.9363, 0.2242], ["H", 0.0972, 0.4511, 0.86], ["H", 0.3347, 0.2192, 0.8873], ["H", 0.5961, 0.6635, 0.8523], ["H", 0.2797, 0.0745, 0.8702]]}, "definitions": "The barrier for holes is the channel's valence edge less the insulator's, and that for electrons is the insulator's conduction edge less the channel's. By our own rule, the glass's valence edge passes over one filled level for every 20 anions, which in oxides usually puts it 0.2 to 0.7 eV under the highest, and with nitrogen can put it further. Its conduction edge passes over up to as many empty levels that are spread over fewer than ten atoms.", "run_times": ["r²SCAN and HSE06 on the channel in our DFT code, 2 runs (3 to 12 atoms): 24 to 45 s each on 16 vCPUs (AMD EPYC, Intel Xeon).", "melt, quench and vibrations of the glass with PET-MAD, 6 runs (112 atoms): 2,227 to 4,585 s each on 4 vCPUs (AMD EPYC).", "r²SCAN relaxation of the glass in our DFT code, 6 runs (112 atoms): 419 to 1,302 s each on 16 vCPUs (AMD EPYC, Intel Xeon).", "levels of the glass in our DFT code, once with HSE06 and twice with dielectric-dependent PBE0, 6 runs (112 atoms): 231 to 445 s each on 16 vCPUs (AMD EPYC, Intel Xeon).", "melt and quench of the film with PET-MAD, 16 runs (145 atoms): 1,246 to 2,628 s each on 4 vCPUs (AMD EPYC, Intel Xeon).", "relaxation of the sheet on the film with PET-MAD and D3, 16 runs (181 atoms): 452 to 1,243 s each on 4 vCPUs (AMD EPYC).", "r²SCAN+rVV10 relaxation of the stack in our DFT code, 16 runs (181 atoms): 85 to 375 s each on 16 vCPUs (AMD EPYC, Intel Xeon)."]}